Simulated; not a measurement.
{"formula": "SrUO4", "space_group": "R-3m", "property": "Seebeck coefficient against doping and temperature", "of": {"carriers": "electrons"}, "method": {"name": "Boltzmann equation at a constant relaxation time, on HSE06's bands with spin–orbit coupling, as our own script fitted them to its levels and r²SCAN's", "program": "The DFT code and BoltzTraP2 26.3.1", "known_error": "In our only tests with gaps over 1 eV in r²SCAN, on three oxides and TiCoSb, whose gaps reach 2.2 eV, it fell short of all 14 measured coefficients, typically by a third."}, "notes": ["BoltzTraP2 interpolated the bands from 182 k-points that symmetry leaves distinct, and misses further points near the edges by about 1 meV.", "Each mass is that of one parabolic band with as many electrons and the same conductivity or Seebeck coefficient.", "While one sign of carrier conducts, the coefficient depends on how the relaxation time changes with energy, and not on its length. The second set of values has scattering in proportion to the density of states, which in doped crystals missed measurements by more, nearly always falling short, and sometimes had the wrong sign.", "Doping only moves the Fermi level in the static crystal's bands, which is crude at 10²¹ per cm³. Phonon drag and polarons are left out, and whether the crystal can be so doped or so heated isn't calculated.", "The remaining notes are on the crystal's structure and ground state.", "Where empty 5f levels set the gap, that in r²SCAN can be far narrower than a hybrid functional's, and we haven't tested it against measurement.", "With spin–orbit coupling a gap in r²SCAN is usually too narrow, so it needn't be nearer the real one than the gap without."], "caution": "Some of these results are doubtful; see the notes after them.", "structure": {"cell": {"a": 3.921, "c": 18.556}, "sites": [["Sr", "3a", 0, 0, 0], ["U", "3b", 0, 0, 0.5], ["O", "6c", 0, 0, 0.1402], ["O", "6c", 0, 0, 0.3938]], "relaxed_in": "r²SCAN", "starting_structure": "a calculated one from the Materials Project"}, "values": {"net_doping_per_cm3": [1e+18, 1e+19, 1e+20, 1e+21], "seebeck_coefficient_microvolt_per_K": {"300 K": [-812, -614, -416, -219], "600 K": [-856, -658, -459, -260], "900 K": [-872, -673, -475, -274]}, "seebeck_coefficient_with_scattering_by_density_of_states_microvolt_per_K": {"300 K": [-783, -585, -387, -196], "600 K": [-868, -669, -471, -275], "900 K": [-895, -697, -498, -300]}, "seebeck_coefficient_by_axis_microvolt_per_K": {"a": {"300 K": [-814, -615, -417, -220], "600 K": [-857, -658, -460, -260], "900 K": [-872, -674, -475, -275]}, "c": {"300 K": [-731, -533, -334, -136], "600 K": [-791, -593, -394, -194], "900 K": [-836, -640, -441, -244]}}, "conductivity_over_relaxation_time_1e18_per_ohm_m_s": {"300 K": [0.0041, 0.041, 0.41, 3.9], "600 K": [0.0029, 0.029, 0.29, 2.8], "900 K": [0.0022, 0.022, 0.22, 2.2]}, "conductivity_over_relaxation_time_by_axis_1e18_per_ohm_m_s": {"a": {"300 K": [0.006, 0.06, 0.6, 5.8], "600 K": [0.0043, 0.043, 0.43, 4.2], "900 K": [0.0034, 0.034, 0.33, 3.2]}, "c": {"300 K": [0.00016, 0.0016, 0.015, 0.12], "600 K": [6.1e-05, 0.00061, 0.006, 0.053], "900 K": [3.7e-05, 0.00037, 0.0037, 0.034]}}, "fermi_level_above_the_conduction_band_bottom_eV": {"300 K": [-0.19, -0.13, -0.07, 0.0], "600 K": [-0.43, -0.31, -0.19, -0.07], "900 K": [-0.68, -0.5, -0.32, -0.14]}, "conductivity_mass_in_electron_masses": {"300 K": [6.9, 6.9, 6.9, 7.2], "600 K": [9.7, 9.7, 9.7, 10], "900 K": [13, 13, 13, 13]}, "seebeck_mass_in_electron_masses": {"300 K": [12, 12, 12, 11], "600 K": [8.3, 8.3, 8.3, 7.9], "900 K": [6.2, 6.2, 6.2, 6.0]}, "highest_power_factor_over_relaxation_time_1e10_W_per_m_K2_s": {"300 K": 19, "600 K": 19, "900 K": 16}, "doping_at_that_power_factor_per_cm3": {"300 K": 1e+21, "600 K": 1e+21, "900 K": 1e+21}, "seebeck_coefficient_at_that_power_factor_microvolt_per_K": {"300 K": -219, "600 K": -260, "900 K": -274}, "gap_of_these_bands_eV": 3.37}, "ground_state": {"method": "r²SCAN", "program": "dft", "energy_above_hull_meV_per_atom": 0, "magnetic_order": "none"}, "notes_on_the_results": {"notes": ["The electrons are so heavy that they may hop rather than move in bands, which the calculation assumes.", "The bands are r²SCAN's, corrected by a fit to HSE06's own levels at 78 k-points. Near the edges the fit misses a point that is left out of it by about 13 meV, on average.", "The bands have a gap of 3.37 eV, against a gap of 2.14 eV in r²SCAN with spin–orbit coupling. HSE06 places f bands only roughly, so these results would be unreliable if the narrow f bands of U lay near a band edge, which this calculation doesn't tell.", "Within 0.3 eV of their bottom, the conduction bands have minima at the zone-boundary point k = (0.5, 0, 0.5) (3 valleys). Here k is in the reciprocal axes of the conventional cell. Near the valence band's top the fit misses one of HSE06's own levels by 107 meV. Valleys with a barrier of under 15 meV between them count as one.", "The electrons are so heavy that their band is probably the f band of U, so these values are unreliable.", "The values without an axis are for grains of all orientations side by side. It can conduct under 5% as well along c as it does at best, so the coefficient there is of little use.", "The highest power factor is sought among the dopings of 10¹⁷ to 10²¹ per cm³ that give the coefficient the carriers' own sign, and leave the Fermi level within 0.5 eV of the gap. At 300, 600 and 900 K it is still rising at one of those limits."]}, "run_times": {"this_property": ["r²SCAN+SOC single point with band energies, 3 runs (6 atoms, 108 k-points): from 9 s (bands at 10 k-points) to 18 s (bands at 37 k-points) on 4 vCPUs (Intel Xeon), summing to 41 s.", "r²SCAN+SOC single point with band energies (6 atoms, 108 k-points, bands at 127 k-points): 12 s on 16 vCPUs (AMD EPYC).", "Gaussian-process model of a hybrid's correction to the bands, 4 runs: 1 s each on 4 vCPUs (AMD EPYC), summing to 4 s.", "HSE06+SOC single point with band energies, 3 runs (6 atoms, 64 k-points, light settings): from 3.1 min (bands at 20 k-points) to 5.7 min (bands at 28 k-points) on 16 vCPUs (AMD EPYC), summing to 14 min.", "BoltzTraP2, band interpolation and Boltzmann transport (6 atoms, 7 bands, 182 irreducible k-points): 5 s on 4 vCPUs (AMD EPYC).", "BoltzTraP2, band interpolation and search for valleys (6 atoms, 7 bands, 182 irreducible k-points): 3 s on 4 vCPUs (AMD EPYC).", "Together these used 3.8 vCPU-hours."]}}